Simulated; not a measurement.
{"formula": "Ba3Pt2", "space_group": "R-3m", "property": "Bader charges", "method": {"name": "r²SCAN+rVV10, with Bader's analysis of the density", "program": "our DFT code", "known_error": "In our tests on over 100 crystals, our DFT code's and VASP's mean charges of an element differed by 0.01 e in the median, and by about 0.3 e at most, in perchlorates, where our DFT code's match a calculation with all the electrons."}, "notes": ["Sites are numbered by element in the order of the structure's list, and are given only where an element's atoms differ by 0.05 e or more.", "A Bader charge is not an oxidation state: in a salt it's usually smaller, and in an alloy it also counts how the atoms share the space.", "Our own script averages the atoms' charges, and gives any maximum of the density on a bond between two like atoms of a non-metal or metalloid to those atoms.", "Electrons between the atoms, as in an electride, count as an atom's unless the density has a maximum there.", "The values leave out spin–orbit coupling."], "caution": "The crystal's structure or ground state is in some doubt; see the notes after the results.", "structure": {"cell": {"a": 4.519, "c": 33.734}, "sites": [["Ba", "3a", 0, 0, 0], ["Ba", "6c", 0, 0, 0.2301], ["Pt", "6c", 0, 0, 0.3892]], "relaxed_in": "r²SCAN+rVV10", "starting_structure": "a calculated one from the Alexandria database"}, "values": {"mean_charges_e": {"Ba": 1.01, "Pt": -1.51}, "charges_of_unlike_sites_e": {"Ba1": 1.24, "Ba2": 0.89}, "mean_basin_volumes_Å3": {"Ba": 39.6, "Pt": 40.1}}, "ground_state": {"method": "r²SCAN+rVV10", "program": "our DFT code", "energy_above_hull_meV_per_atom": 47, "magnetic_order": "none"}, "notes_on_the_results": {"notes": ["The remaining notes are on the crystal's structure and ground state.", "The crystal lies 47 meV per atom above another structure of this formula, one built by analogy with a form of Sr₃Pt₂, in space group R-3."]}, "run_times": {"this_property": ["Our DFT code, r²SCAN+rVV10 single point with Bader charges (5 atoms, 578 k-points): 38 s on 4 vCPUs (Intel Xeon)."]}}